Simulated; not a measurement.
{"formula": "Ti2Co5AlB2", "space_group": "P4/mbm", "property": "orbital make-up of the electronic states", "method": {"name": "r²SCAN, with Löwdin's projections of the states", "program": "our DFT code", "known_error": "In our tests on 61 crystals, our DFT code and VASP agreed within 0.05 eV on a centre and 1 point on a share nine times in ten, but another choice of orbitals often changes a share by 10 to 60% of itself, and typically moves a centre by 0.1 eV, or by 0.3 for an early metal's d and 0.7 for a metal's p."}, "notes": ["Our DFT code projects the states on free atoms' orbitals, made orthogonal by Löwdin's method, and our own script averages over energy, so counts and shares are approximate.", "A shell's centre is the mean energy of the middle 80% of its filled states, over all its element's atoms, and its marks are the means around their 10% and 90% points. Its count includes its share of the bonds, so a formally empty shell has one too.", "Energies are from the Fermi level, and states are counted down to −12 eV, or −17 for Ti 3d, Al 3p and B 2p. A shell may have gaps between its marks, so its centre is a mean and needn't be a level. Weight in a distant band can pull a mark far out, and the centre too.", "Densities of states are of both spins, and are converged to about 5%, except beside narrow peaks and in dips. Those at the Fermi level are averaged over about 0.1 eV, so beside a steep edge they take in its tail.", "The rest of the states lies in shells that aren't named, such as most elements' outer s, or in no orbital, as between the atoms. Most metals' empty p shells aren't projected on, so their neighbours' counts and shares take in part of that weight.", "The remaining notes are on the crystal's structure and ground state.", "r²SCAN puts the magnetic metals Cr, Fe and Co too low in energy beside many of their compounds, so one that has been made can seem unstable, most of all where that element is among its competing phases.", "r²SCAN can give a metal moments that are too large, or that the real one lacks, and can choose the wrong order."], "values": {"filled_shells": {"Ti 3d": {"electrons_per_atom": 2.8, "centre_eV": -2.69, "lower_mark_eV": -5.6, "upper_mark_eV": -0.8}, "Co 3d": {"electrons_per_atom": 7.9, "centre_eV": -2.48, "lower_mark_eV": -4.6, "upper_mark_eV": -1.1}, "Al 3p": {"electrons_per_atom": 2.5, "centre_eV": -3.91, "lower_mark_eV": -7.3, "upper_mark_eV": -1.5}, "B 2p": {"electrons_per_atom": 2.7, "centre_eV": -4.68, "lower_mark_eV": -7.0, "upper_mark_eV": -2.0}}, "states_at_the_fermi_level_per_eV_per_atom": 0.41, "mean_states_per_eV_per_atom_in_ranges_from_the_fermi_level": {"−1.5 to 0 eV": 0.72, "−0.3 to 0 eV": 0.37, "0 to 0.3 eV": 0.48, "0 to 1.5 eV": 0.83}, "shares_at_the_fermi_level_percent": {"Co 3d": 49, "Ti 3d": 32, "B 2p": 5, "Al 3p": 3, "the rest": 10}, "states_at_the_fermi_level_per_eV_per_atom_of_its_element": {"Ti 3d": 0.66, "Co 3d": 0.4, "Al 3p": 0.12, "B 2p": 0.1}}, "structure": {"cell": {"a": 8.481, "c": 2.898}, "sites": [["Ti", "4g", 0.1758, 0.6758, 0], ["Co", "2c", 0, 0.5, 0.5], ["Co", "8j", 0.0699, 0.2203, 0.5], ["Al", "2a", 0, 0, 0], ["B", "4g", 0.3792, 0.8792, 0]], "relaxed_in": "r²SCAN", "starting_structure": "a calculated one from the Alexandria database"}, "ground_state": {"method": "r²SCAN", "program": "our DFT code", "energy_above_hull_meV_per_atom": 41, "magnetic_order": "ferromagnetic"}, "notes_on_the_results": {"notes": ["Within 1.5 eV of the Fermi level the density of states, per eV and atom and averaged over about 0.1 eV, is highest (1.81) at the lower end of that range. Within 1.5 eV of the Fermi level it is lowest (0.27) at −0.40 eV."]}, "run_times": {"this_property": ["Our DFT code, r²SCAN single point with density of states, 2 runs (20 atoms, 1,472-point k-mesh for the density of states, spin-polarised): 56 s (300 k-points) and 3.9 min (882 k-points) on 16 vCPUs."]}}